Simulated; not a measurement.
{"formula": "CuAu5Bi4", "space_group": "I4", "property": "Mössbauer parameters", "of": {"nucleus": "197Au"}, "method": {"name": "r²SCAN", "program": "dft", "known_error": "Those of linear gold(I) were 11 to 38% too small, and those of square-planar gold(III) up to 1.9 mm/s off, most of all where the measured one is near zero."}, "notes": ["Spin–orbit coupling is left out, which can move the gradients at and beside Au and Bi. In our tests it moved some heavy elements' by next to nothing, and Bi's in Bi₂Se₃ by over half.", "Where the asymmetry is near 1, the signs and Vzz's axis say little."], "values": {"sites": {"Au1": {"isomer_shift_mm_per_s": null, "quadrupole_splitting_mm_per_s": -1.17, "Vzz_1e21_V_per_m2": -11.0, "asymmetry": 0, "Vzz_axis": "along c (towards a neighbouring Cu)"}, "Au2": {"isomer_shift_mm_per_s": null, "quadrupole_splitting_mm_per_s": -1.29, "Vzz_1e21_V_per_m2": -10.9, "asymmetry": 0.85, "Vzz_axis": "towards a neighbouring Bi"}}}, "structure": {"cell": {"a": 8.662, "c": 6.038}, "sites": [["Cu", "2a", 0, 0, 0], ["Au", "2a", 0, 0, 0.4482], ["Au", "8c", 0.0704, 0.7602, 0.746], ["Bi", "8c", 0.0536, 0.7027, 0.2281]], "relaxed_in": "r²SCAN", "starting_structure": "a calculated one from the Alexandria database"}, "ground_state": {"method": "r²SCAN", "program": "dft", "energy_above_hull_meV_per_atom": 54, "magnetic_order": "none"}, "notes_on_the_results": {"notes": ["The parameters are for atoms at rest. Velocities are for the γ ray of 77.3 keV. The splitting has the sign of eQVzz, for the ground level's tabulated quadrupole moment Q of +547 mb (Stone, IAEA, INDC(NDS)-0833, 2021). A site's number counts its element's sites in the structure's order.", "At Au1 the isomer shift comes out as +2.00 mm/s.", "At Au2 the isomer shift comes out as +2.22 mm/s.", "By Löwdin's projections in the DFT code, Au1's d orbitals hold 9.67 electrons, and dxy + dx²−y² − (dxz + dyz)/2 − dz² is −0.02, with z along the axis of Vzz; Au2's d orbitals hold 9.70 electrons, and dxy + dx²−y² − (dxz + dyz)/2 − dz² is +0.02, with z along the axis of Vzz. These counts move charge from anions to cations, so they compare only between sites with like neighbours, and to about 0.03 electron. A positive imbalance makes Vzz more positive, but uneven p orbitals, which aren't counted, often outweigh it.", "The isomer shift is against a source in Pt, from the density at the nucleus by a straight line that is fitted to the measured shifts of 12 sites. It misses those by nearly a fifth of their range, so the shift isn't given as a value."]}, "run_times": {"this_property": ["r²SCAN single point with electric field gradients (10 atoms, 2,048 k-points): 42 s on 16 vCPUs (Intel Xeon).", "r²SCAN single point with electric field gradients on a coarser k-mesh as a check (10 atoms, 864 k-points): 96 s on 4 vCPUs (Intel Xeon).", "r²SCAN single point (10 atoms, 384 k-points): 64 s on 4 vCPUs (AMD EPYC).", "Together these used 22 vCPU-minutes."]}}